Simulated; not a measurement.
{"formula": "Ba2PdZn4Ge3", "space_group": "P-4m2", "property": "optical response and colour of a metal", "method": {"name": "r²SCAN", "program": "dft", "known_error": "In our tests on 21 metals, its reflectance near 633 nm missed the measured one by 4 percentage points in the median, but by 19 to 28 in copper, TiN and AuAl₂, and in an earlier test by 38 in VN."}, "notes": ["The spectrum is that of independent particles, without local fields or spin–orbit coupling. The free electrons' damping isn't calculated, but taken as 0.1 eV. The transitions between bands are smeared by 0.1 eV, and their lifetimes, which would smooth peaks and dips, are left out.", "A reflectance is a flat surface's at normal incidence, and the colour is that of its mirror reflection in daylight. They and ε are means over polarisations. The film is free-standing and has that mean ε, and the sunlight is AM1.5G. The sphere is far smaller than the wavelength, and a value for a range is a mean over photon energy.", "The lowest plasmon is taken as the first energy at which ε₁ rises through zero with an ε₂ under 2, or under 5 if that zero is sharp. The strongest peak of energy loss can lie far higher. Over 8 eV ε₁ often grazes zero, so the plasmon can be many eV wide, and another zero could have counted. Its energy hasn't been tested against measurement."], "structure": {"cell": {"a": 4.509, "c": 10.466}, "sites": [["Ba", "2g", 0, 0.5, 0.2489], ["Pd", "1a", 0, 0, 0], ["Zn", "1c", 0.5, 0.5, 0.5], ["Zn", "1d", 0, 0, 0.5], ["Zn", "2g", 0, 0.5, 0.8804], ["Ge", "1b", 0.5, 0.5, 0], ["Ge", "2g", 0, 0.5, 0.6312]], "relaxed_in": "r²SCAN", "starting_structure": "a calculated one from the Alexandria database"}, "values": {"unscreened_plasma_energy_of_free_electrons_eV": 3.48, "least_unscreened_plasma_energy_over_polarisations_eV": 1.69, "polarisation_of_plasmon_and_onset": "across c", "lowest_plasmon_eV": 11.93, "interband_onset_eV": null, "reflectance_percent": {"450 nm": 54, "550 nm": 54, "633 nm": 50, "650 nm": 50}, "permittivity_at_633_nm": {"ε1": 8.6, "ε2": 21}, "interband_ε2": {"0.5 eV": 35, "0.75 eV": 20, "1 eV": 20, "1.25 eV": 23, "1.5 eV": 16, "2 eV": 21, "3 eV": 17, "5 eV": 7.1}, "colour_CIELAB": {"L*": 78, "a*": -2, "b*": -2, "C*": 2}, "sunlight_absorbed_by_an_opaque_piece_percent": 47, "daylight_through_a_10_nm_film_percent": 20, "width_of_hyperbolic_range_eV": 0.05, "absorption_of_a_small_sphere_in_water_um2_per_um3": {"400 to 700 nm": 12, "700 to 1350 nm": 6.2}, "mean_interband_ε2_from_800_to_2500_nm": 21}, "ground_state": {"method": "r²SCAN", "program": "dft", "energy_above_hull_meV_per_atom": 48, "magnetic_order": "none"}, "notes_on_the_results": {"notes": ["The free electrons' plasma energy is 3.48 eV (4.1 across c and 1.7 along c). The plasmon is given for light polarised across c, where the crystal conducts best. That polarisation's ε₁ first rises through zero at 1.07 eV, but with an ε₂ of 15 that is too damped to count as a plasmon. The lowest zero that is sharp, or has little loss, is the plasmon at 11.93 eV.", "Up to 8 eV, the mean ε₂ of the transitions between bands has a local peak of 24 at 2.2 eV. For light polarised across c, the ε₂ of the transitions between bands is already over 1 at 0.3 eV, the lowest energy that is looked at, so no onset is given. A clear window, in which it stays under 1 just above the plasmon, is looked for only where the plasmon lies under 5 eV.", "At 633 nm, depending on the polarisation, it reflects 49% across c and 53% along c, a contrast of 4 points.", "Between 0.5 and 5 eV, a small sphere of it in water absorbs with its most prominent peak at 1.48 eV, where its cross-section for each volume is 7.8 μm² per μm³ and ε is 3.6 + 14i for the polarisation that absorbs most. By 5 eV that cross-section has risen further, to 76. The sphere's plasmon needs ε₁ near −3.5 and a small ε₂.", "From 0.63 eV to 0.68 eV the crystal is hyperbolic: ε₁ is negative for one polarisation and positive for another, and in both larger in size than ε₂. The loss matters least at 0.65 eV, where ε is −33 + 29i across c and 20 + 18i along c. Its lower end is set by the positive ε₁, and just beyond it ε is 19 + 19i along c. Its upper end is set by the negative ε₁, and just beyond it ε is −27 + 27i across c."]}, "run_times": {"this_property": ["r²SCAN single point with independent-particle optics (10 atoms, 294 k-points, 147-point k-mesh for the optics, 141 bands, k·p interpolation between the k-points): 98 s on 4 vCPUs (AMD EPYC)."]}}